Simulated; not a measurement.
{"formula": "TiMoAuAl", "space_group": "Pmmm", "property": "orbital make-up of the electronic states", "method": {"name": "r²SCAN, with Löwdin's projections of the states", "program": "our DFT code", "known_error": "In our tests on 61 crystals, our DFT code and VASP agreed within 0.05 eV on a centre and 1 point on a share nine times in ten, but another choice of orbitals often changes a share by 10 to 60% of itself, and typically moves a centre by 0.1 eV, or by 0.3 for an early metal's d and 0.7 for a metal's p."}, "notes": ["Our DFT code projects the states on free atoms' orbitals, made orthogonal by Löwdin's method, and our own script averages over energy, so counts and shares are approximate.", "A shell's centre is the mean energy of the middle 80% of its filled states, over all its element's atoms, and its marks are the means around their 10% and 90% points. Its count includes its share of the bonds, so a formally empty shell has one too.", "Energies are from the Fermi level, and states are counted down to −12 eV, or −17 for Ti 3d, Mo 4d and Al 3p. A shell may have gaps between its marks, so its centre is a mean and needn't be a level. Weight in a distant band can pull a mark far out, and the centre too.", "Densities of states are of both spins, and are converged to about 5%, except beside narrow peaks and in dips. Those at the Fermi level are averaged over about 0.1 eV, so beside a steep edge they take in its tail.", "The rest of the states lies in shells that aren't named, such as most elements' outer s, or in no orbital, as between the atoms. Most metals' empty p shells aren't projected on, so their neighbours' counts and shares take in part of that weight.", "These states are calculated without spin–orbit coupling, which would split Au 5d."], "structure": {"cell": {"a": 3.423, "b": 4.107, "c": 4.429}, "sites": [["Ti", "1a", 0, 0, 0], ["Mo", "1f", 0.5, 0.5, 0], ["Au", "1d", 0.5, 0, 0.5], ["Al", "1g", 0, 0.5, 0.5]], "relaxed_in": "r²SCAN", "starting_structure": "a calculated one from the Alexandria database"}, "values": {"filled_shells": {"Ti 3d": {"electrons_per_atom": 2.8, "centre_eV": -1.81, "lower_mark_eV": -5.2, "upper_mark_eV": -0.3}, "Mo 4d": {"electrons_per_atom": 5.6, "centre_eV": -1.67, "lower_mark_eV": -4.6, "upper_mark_eV": -0.3}, "Au 5d": {"electrons_per_atom": 9.5, "centre_eV": -5.71, "lower_mark_eV": -6.6, "upper_mark_eV": -3.9}, "Al 3p": {"electrons_per_atom": 2.4, "centre_eV": -3.39, "lower_mark_eV": -7.0, "upper_mark_eV": -0.7}}, "states_at_the_fermi_level_per_eV_per_atom": 0.58, "mean_states_per_eV_per_atom_in_ranges_from_the_fermi_level": {"−1.5 to 0 eV": 0.91, "−0.3 to 0 eV": 0.79, "0 to 0.3 eV": 0.43, "0 to 1.5 eV": 0.46}, "shares_at_the_fermi_level_percent": {"Mo 4d": 45, "Ti 3d": 28, "Al 3p": 7, "Au 5d": 4, "the rest": 16}, "states_at_the_fermi_level_per_eV_per_atom_of_its_element": {"Ti 3d": 0.65, "Mo 4d": 1.04, "Au 5d": 0.093, "Al 3p": 0.16}}, "ground_state": {"method": "r²SCAN", "program": "our DFT code", "energy_above_hull_meV_per_atom": 37, "magnetic_order": "none"}, "notes_on_the_results": {"notes": ["Within 1.5 eV of the Fermi level the density of states, per eV and atom and averaged over about 0.1 eV, is highest (1.08) at −1.00 eV. It stays above half of that from −2.63 to +0.03 eV, which reaches beyond those 1.5 eV. Within 1.5 eV of the Fermi level it is lowest (0.25) at +0.45 eV."]}, "run_times": {"this_property": ["Our DFT code, r²SCAN single point with density of states (4 atoms, 720 k-points, 4,560-point k-mesh for the density of states): 40 s on 4 vCPUs (AMD EPYC)."]}}